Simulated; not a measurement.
{"formula": "Sc3AsP2", "space_group": "P-3m1", "property": "plasma frequency and Fermi velocity", "method": {"name": "r²SCAN", "program": "The DFT code and BoltzTraP2 26.3.1", "known_error": "In our tests on 28 metals, its plasma frequencies missed the measured ones by 13% in the median and were mostly too high, most of all in the magnets Fe and FeSn, at 1.7 and 2.6 times the measured."}, "notes": ["BoltzTraP2 interpolated the bands from 204 irreducible k-points. The sums over the Fermi surface are at 300 K, without spin–orbit coupling. The plasma frequency is Drude's, unscreened. All electrons are taken to have one mean free path λ, which isn't calculated. Correlations that make electrons heavier are left out."], "structure": {"cell": {"a": 3.796, "c": 9.306}, "sites": [["Sc", "1a", 0, 0, 0], ["Sc", "2d", "1/3", "2/3", 0.3268], ["As", "1b", 0, 0, 0.5], ["P", "2d", "1/3", "2/3", 0.836]], "relaxed_in": "r²SCAN", "starting_structure": "a calculated one from the Open Quantum Materials Database"}, "values": {"plasma_frequency_eV": 2.72, "rms_fermi_velocity_1e5_m_per_s": 7.16, "resistivity_times_mean_free_path_1e-16_ohm_m2": 48.4, "lowest_plasma_frequency_eV": 2.71, "highest_plasma_frequency_eV": 2.72, "resistivity_times_mean_free_path_along_best_axis_1e-16_ohm_m2": 48.2, "resistivity_times_mean_free_path_along_worst_axis_1e-16_ohm_m2": 49.0}, "ground_state": {"method": "r²SCAN", "program": "dft", "energy_above_hull_meV_per_atom": 3, "magnetic_order": "none"}, "notes_on_the_results": {"notes": ["The plasma frequency is 2.72 eV in the ab plane and 2.71 along c, with a root mean square of 2.72. On their own k-mesh, these sums have 0.11 states per eV and atom at the Fermi level.", "The resistivity times λ is 48.2 × 10⁻¹⁶ Ω m² in the ab plane and 49.0 along c, with a harmonic mean of 48.4."]}, "run_times": {"this_property": ["r²SCAN single point with band energies, 2 runs (6 atoms, 540 k-points): 9 s (bands at 69 k-points) and 13 s (bands at 204 k-points) on 4 vCPUs (AMD EPYC).", "r²SCAN single point with band energies (6 atoms, 540 k-points, bands at 320 k-points): 9 s on 16 vCPUs (AMD EPYC).", "BoltzTraP2, band interpolation and Boltzmann transport, 2 runs (6 atoms, 4 bands): 5 s (69 irreducible k-points) and 5 s (204 irreducible k-points) on 4 vCPUs (AMD EPYC).", "Together these used 4.5 vCPU-minutes."]}}